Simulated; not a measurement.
{"formula": "HgS", "space_group": "P3_221", "property": "point defect", "of": {"defect": "O on S's site"}, "method": {"name": "HSE06 supercell at one k-point, with the atoms relaxed from where r²SCAN+rVV10 left them after a search in PBEsol, and corrected for its size, with r²SCAN+rVV10's changes of energy in a larger supercell of 144 atoms", "program": "VASP 6.6.1, with our DFT code for the band gap and the permittivities, and pydefect 0.10.1 for the correction", "known_error": "This sort of defect wasn't checked systematically, but donors' levels deeper than 0.1 eV were 0.3 eV from measured ones on average, and anion vacancies' 0.5 eV; those tests had no larger supercell and no relaxation in the hybrid."}, "notes": ["Charges from +2 to −2 were calculated, in a supercell of 54 atoms whose images lie 12.0 Å apart. There, at one mean-value k-point, away from Γ, VASP relaxed 24 defect structures with PBEsol, and then, with r²SCAN+rVV10, the best at each charge that the defect held. A relaxation stops, often at its first step in the second functional, once it is predicted to gain under 4 meV more in the first or 8 meV in the second, and that gain is counted. One that runs out of steps may have up to 50 meV left. The size correction (after Kumagai and Oba) uses a static permittivity of 15 to 21 by axis.", "The remaining notes are on the crystal's structure and ground state.", "The gap in r²SCAN+rVV10 is typically 20 to 30% too narrow, by our tests."], "caution": "Some of these results are doubtful; see the notes after them.", "structure": {"cell": {"a": 4.161, "c": 9.534}, "sites": [["Hg", "3a", 0.2768, 0, "2/3"], ["S", "3b", 0.5076, 0, "1/6"]], "relaxed_in": "r²SCAN+rVV10", "starting_structure": "a measured one from the Crystallography Open Database"}, "values": {"host_band_gap_eV": 2.26, "stable_charges": [2, 0], "transition_levels": [{"charges": "+2/0", "above_valence_band_eV": 0.53, "below_conduction_band_eV": 1.73}]}, "ground_state": {"method": "r²SCAN+rVV10", "program": "our DFT code", "energy_above_hull_meV_per_atom": 0, "magnetic_order": "none"}, "notes_on_the_results": {"notes": ["VASP then relaxed the perfect cell and five of the defect's structures in HSE06, on the same lattice but without dispersion forces. The perfect cell's atoms moved by up to 0.02 Å, which gained 0.06 eV, and the defect's structures were given the same moves beforehand. The valence-band top is the perfect cell's highest level, moved by r²SCAN's step from its k-point to the true top. The gap of 2.26 eV is HSE06's by our DFT code on r²SCAN's structure, plus the 0.05 eV by which relaxing widened it at the cell's k-point. These values leave out spin–orbit coupling, which narrows the ground state's gap by 0.02 eV.", "With r²SCAN+rVV10, VASP also relaxed the states that are stable or nearly so in a larger supercell, of 144 atoms whose images lie 15.7 Å apart, and corrected them likewise. That changed their energies by +0.20 eV at +2, +0.22 eV at +1, −0.02 eV at 0, −0.07 eV at −1 and −0.01 eV at −2. HSE06 wasn't run in that cell, and its energies at those charges are given the same changes. A still larger cell might move a level by up to as much again, either way.", "As the Fermi level rises through the gap, the defect's charge goes from +2 to 0. (+2/0) lies 0.53 eV above the valence-band top and 1.73 eV below the conduction-band bottom. It takes more than one electron at once (negative U), and there the charge +1 lies 0.94 eV higher. No negative state was found to be stable in the gap (though the crossing (0/−2) lies only 0.06 eV inside the conduction band).", "Counting from the valence-band top, the study from r²SCAN+rVV10's energies, in HSE06's gap of 2.21 eV on r²SCAN's structure, has (+2/0) at 0.35 eV; (0/−2) at 2.15 eV.", "At a charge of 0, it has 2 Hg at 2.07 Å, where S had 2 Hg at 2.37 Å, and lies 0.3 Å off the site. At a charge of +2, it has 1 S at 1.57 Å and 1 Hg at 2.40 Å, where S had 2 Hg at 2.37 Å (of which 1 Hg is now 5.21 Å away), and lies 3.0 Å off the site, and 2 Hg atoms have moved 0.9 to 1.1 Å away from the defect's site.", "At a charge of −2 it can rearrange, but the best such structure that was found misses being stable by 0.12 eV where it comes nearest: it has 3 Hg at 2.07 to 2.34 Å, where S had 2 Hg at 2.37 Å (of which 1 Hg is now 2.65 Å away), and lies 0.8 Å off the site.", "The defect's own relaxation in HSE06 gained 0.03 eV at +2, 0.06 eV at +1, 0.00 eV at 0, 0.02 eV at −1 and 0.04 eV at −2.", "At a charge of +2 it has moved so far that it is really an interstitial beside a vacancy. An electron that might trap itself beside it wasn't sought. Only the nearest neighbours are listed, so longer bonds may be left out."]}, "run_times": {"this_property": ["Our DFT code, r²SCAN single point, 2 runs (6 atoms): 6 s (72 k-points) and 11 s (300 k-points) on 4 vCPUs (AMD EPYC).", "Our DFT code, r²SCAN single point with band energies, 4 runs (6 atoms): from 6 s (72 k-points, bands at 12 k-points) to 11 s (72 k-points, bands at 69 k-points) on 4 vCPUs (AMD EPYC), summing to 30 s.", "Our DFT code, HSE06 single point with band energies (6 atoms, 72 k-points, bands at 2 k-points): 20 s on 16 vCPUs (AMD EPYC).", "Our DFT code, r²SCAN DFPT Γ-point phonons, permittivity and Born charges with their ground state (6 atoms, 144 k-points, further k-points of its own for the field's response): 19 s on 16 vCPUs (AMD EPYC).", "pydefect, finite-size charge corrections, 34 runs: 2 to 3 s each on 4 vCPUs, summing to 86 s.", "Its runs, timed or not, include those on the perfect crystal, and the semilocal search for the defect's structures."]}}